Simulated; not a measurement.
{"what": "the Al 2p XPS line, atom by atom", "series": ["the Al 2p line in this stack, by the atom's bonds and depth, with typical atoms of the commonest and the most unlike bondings"], "stack": "amorphous Al₂O₃ on amorphous In₃GaZn₂O₈", "model": "The clean cell has 270 atoms and is 11.0 × 11.0 Å in the plane. It repeats 15 Å of amorphous In₃GaZn₂O₈ and 12 Å of amorphous Al₂O₃, with no vacuum. The periodic stack has 15 Å of amorphous In₃GaZn₂O₈ and 12 Å of amorphous Al₂O₃, with two abrupt interfaces and no hydrogen. Both glasses were melted and quenched together, with walls to keep their cations from mixing, on the learned potential NEP89, and then annealed on the learned potential PET-MAD, while a restraint kept the layers from polarising along the normal. This one was chosen from 8 that r²SCAN relaxed, by their energies, gaps, built-in fields and odd coordinations. It was quenched as InGaZnO₄, and In then replaced half of the Ga, evenly in depth and on the sites with more neighbours. r²SCAN aged it by keeping whichever of 882 local disturbances lowered it, and relaxed its atoms and its period at a fixed area. The glass rearranged on that replacement, with atoms moving by up to 2.1 Å, so a site may have other neighbours than in the InGaZnO₄ stack. It is one model of many possible local structures.", "method": "XPS binding energies by ΔSCF in VASP 6.6.1, with plane waves to 420 eV and PAW potentials, in the screened hybrid HSE06, the meta-GGA r²SCAN and the GGA PBEsol, each self-consistent. A binding energy is the total energy with one core electron taken from one atom, less the ground state's, with the atoms held. The valence electrons relax about the hole. The hole is spherical and has no spin, and the other core electrons are frozen, so there are no multiplets, spin–orbit splittings, satellites or widths. The structures were relaxed beforehand in our DFT code's HSE06. The runs have the one k-point (¼, ¼, ¼). The electron leaves the cell, and the hole's periodic images are removed by this study's own solution of Komsa and Pasquarello's model, with the layers' calculated optical permittivities. That leaves a lone hole at its nearest interface, with the thick layer on each side going on for ever, and with any layer of under 8.5 Å between them as it is. No layer has free carriers. The PAW files are Al_GW, Ga_d, In_d, O and Zn. VASP's warning from BRMIX comes once, as a charged cell's run starts from neutral atoms' densities, and is harmless there. Where mixing didn't settle, a run went on by direct minimisation, and any error from FEXCP is that first try's.", "known_errors": "Against measurements, this study's HSE06 values (r²SCAN's at metals) were off on average by 0.32 eV (28.4%) in 55 shifts of atoms at interfaces or defects (with the right sign in 50 of the 51 of 0.3 eV or more), 0.33 eV (12.1%) in 16 shifts between layers (with the right sign in 16 of the 16 of 0.3 eV or more) and 0.42 eV (42% of a typical shift of 1 eV) in 38 lines counted from another element's or from a metal's Fermi level. Our marks are 25% with nine right signs in ten for each of the first two groups, and 0.5 eV for the third. By those, the first misses. Without GeO₂'s values, whose miss led us to change Ge's PAW file, the first group was 0.29 eV (26.6%) off, and the first misses. 49 more measured values have no calculated one. A measured peak's assignment to a bonding is itself often inferred, and some were measured on another shell, as Ga's and Ge's 3d. As a test of the frozen core, HSE06's shifts between gas molecules were set against all-electron ΔSCF in PySCF: Al 2p was, on average over 2 shifts, 0.15 eV (12%) off. In r²SCAN, a cell of twice the area moved six shifts in three clean stacks by up to 0.04 eV (4% of a shift of 1 eV), and a 4 × 4 mesh of k-points by up to 0.01. A shift between two layers includes this model's interface dipole. Its error can only be judged from the band offsets, which have the functional's own error too.", "conventions": "A shift is positive where the binding energy is higher, and counts from a layer's mean line in the clean stack: Al 2p from that of the amorphous Al₂O₃. A mean line is that of the layer's regular inner atoms, with their mean initial state and the mean screening of up to three of them. A shift's initial-state part is that of the core's Kohn–Sham level in the ground state, and its final-state part is the rest, which comes from how the hole is screened. Where both layers have an element, each atom's shift counts from the layer in which it lies. No shift between the two layers is given, since this model's interface dipole is probably far from a real stack's. Each binding energy is calculated as a difference from the same line in a gas, and put on an absolute scale by the measured Al 2p at 79.33 eV in Al(C₅H₇O₂)₃ (as given in Schaaf, Lawrence Berkeley Laboratory preprint LBL-4176, 1975, on an old scale that is probably about 0.2 eV low). A shift uses no measured value. The valence edge of amorphous In₃GaZn₂O₈ is its bulk's, at the layer's middle in the clean stack, in each functional's own bands, and a crystal's includes spin–orbit coupling. Its distance from this cell's last filled level is our DFT code's, with r²SCAN's for PBEsol. A measurement from the Fermi level is higher by that level's height over the edge. An IAO charge is an atom's charge in our DFT code's intrinsic atomic orbitals, in HSE06, without the hole. Atoms keep their numbers in the clean stack. A depth counts from the plane that divides two layers, which an interface's own atoms can lie on either side of. Interface 1 is amorphous In₃GaZn₂O₈ under amorphous Al₂O₃. Interface 2 is amorphous In₃GaZn₂O₈ over amorphous Al₂O₃.", "mean_lines": [{"line": "Al 2p", "layer": "amorphous Al₂O₃", "inner_atoms": 25, "of_which_a_hole_counts_in_the_mean": 3, "shift_eV": "the zero", "standard_deviation_of_their_initial_state_shifts_in_PBEsol_eV": 0.36, "slope_of_the_layer's_initial_state_shifts_along_z_in_PBEsol_eV_per_nm": 0.36, "part of the line that is screening by the other layers, in the continuum model, eV": -0.06}], "atoms_with_a_hole": [{"atom": "Al149", "place": "0.5 Å into the amorphous In₃GaZn₂O₈ from interface 1", "bonds_angstrom": {"O105": 1.731, "O130": 1.744, "O204": 1.757, "O134": 1.771}, "iao_charge": 1.31, "Al 2p shift, eV": {"HSE06": -0.94, "r²SCAN": -0.95, "PBEsol": -0.92}, "parts_of_PBEsol's_shift_eV": {"initial_state": -0.8, "final_state": -0.12}}, {"atom": "Al179", "place": "0.3 Å into the amorphous In₃GaZn₂O₈ from interface 1", "bonds_angstrom": {"O112": 1.762, "O106": 1.816, "O62": 1.844, "O216": 1.869, "O134": 2.092}, "iao_charge": 1.27, "Al 2p shift, eV": {"HSE06": -0.38, "r²SCAN": -0.38, "PBEsol": -0.4}, "parts_of_PBEsol's_shift_eV": {"initial_state": -0.2, "final_state": -0.2}}, {"atom": "Al180", "place": "1.2 Å into the amorphous Al₂O₃ from interface 1", "bonds_angstrom": {"O259": 1.845, "O268": 1.864, "O226": 1.907, "O254": 1.909, "O260": 1.989, "O230": 2.025}, "iao_charge": 1.26, "Al 2p shift, eV": {"HSE06": -0.34, "r²SCAN": -0.33, "PBEsol": -0.36}, "parts_of_PBEsol's_shift_eV": {"initial_state": -0.21, "final_state": -0.15}}, {"atom": "Al164", "place": "2.3 Å into the amorphous Al₂O₃ from interface 1", "bonds_angstrom": {"O137": 1.744, "O215": 1.794, "O240": 1.796, "O101": 1.799}, "iao_charge": 1.35, "Al 2p shift, eV": {"HSE06": 0.02, "r²SCAN": -0.01, "PBEsol": 0.02}, "parts_of_PBEsol's_shift_eV": {"initial_state": -0.04, "final_state": 0.06}}, {"atom": "Al184", "place": "4.1 Å into the amorphous Al₂O₃ from interface 1", "bonds_angstrom": {"O221": 1.823, "O211": 1.883, "O61": 1.893, "O137": 1.905, "O250": 1.941, "O200": 2.164}, "iao_charge": 1.3, "Al 2p shift, eV": {"HSE06": 0.0, "r²SCAN": 0.02, "PBEsol": -0.02}, "parts_of_PBEsol's_shift_eV": {"initial_state": 0.01, "final_state": -0.03}}, {"atom": "Al163", "place": "4.3 Å into the amorphous Al₂O₃ from interface 1", "bonds_angstrom": {"O202": 1.74, "O66": 1.74, "O125": 1.761, "O230": 1.763}, "iao_charge": 1.36, "Al 2p shift, eV": {"HSE06": -0.52, "r²SCAN": -0.5, "PBEsol": -0.45}, "parts_of_PBEsol's_shift_eV": {"initial_state": -0.54, "final_state": 0.09}}, {"atom": "Al156", "place": "5.3 Å into the amorphous Al₂O₃ from interface 1", "bonds_angstrom": {"O212": 1.773, "O239": 1.827, "O196": 1.843, "O228": 1.896, "O79": 1.961}, "iao_charge": 1.32, "Al 2p shift, eV": {"HSE06": -0.36, "r²SCAN": -0.33, "PBEsol": -0.35}, "parts_of_PBEsol's_shift_eV": {"initial_state": -0.35, "final_state": 0.0}}, {"atom": "Al151", "place": "4.9 Å into the amorphous Al₂O₃ from interface 2", "bonds_angstrom": {"O236": 1.812, "O217": 1.816, "O139": 1.831, "O125": 1.864, "O233": 1.99}, "iao_charge": 1.32, "Al 2p shift, eV": {"HSE06": 0.35, "r²SCAN": 0.36, "PBEsol": 0.34}, "parts_of_PBEsol's_shift_eV": {"initial_state": 0.3, "final_state": 0.04}}, {"atom": "Al155", "place": "0.8 Å into the amorphous Al₂O₃ from interface 2", "bonds_angstrom": {"O252": 1.789, "O120": 1.83, "O94": 1.867, "O99": 1.898, "O124": 1.984}, "iao_charge": 1.27, "Al 2p shift, eV": {"HSE06": 0.3, "r²SCAN": 0.29, "PBEsol": 0.24}, "parts_of_PBEsol's_shift_eV": {"initial_state": 0.42, "final_state": -0.18}}], "agreement_of_the_functionals_on_those_shifts": {"margin": 0.1, "all methods": {"on_each_atom's_sign": {"agree": 7, "disagree": 0, "too_close_to_tell": 2}, "on_each_pair's_order": {"agree": 28, "disagree": 0, "too_close_to_tell": 8}}, "r²SCAN against HSE06": {"on_each_atom's_sign": {"agree": 7, "disagree": 0, "too_close_to_tell": 2}, "on_each_pair's_order": {"agree": 31, "disagree": 0, "too_close_to_tell": 5}, "mean_difference": 0.00444, "mean_absolute_difference_as_percent_of_the_mean_size": 4.4, "mean_absolute_difference_in_changes_between_atoms_as_percent_of_their_mean_size": 4.6}, "PBEsol against HSE06": {"on_each_atom's_sign": {"agree": 7, "disagree": 0, "too_close_to_tell": 2}, "on_each_pair's_order": {"agree": 28, "disagree": 0, "too_close_to_tell": 8}, "mean_difference": -0.00333, "mean_absolute_difference_as_percent_of_the_mean_size": 7.2, "mean_absolute_difference_in_changes_between_atoms_as_percent_of_their_mean_size": 8.2}}, "PBEsol's initial-state shifts of all the Al atoms, with no hole": [{"layer": "amorphous Al₂O₃", "bonded_to": "four O", "atoms": 21, "mean_eV": -0.14, "range_eV": [-0.8, 0.62]}, {"layer": "amorphous Al₂O₃", "bonded_to": "five O", "atoms": 26, "mean_eV": 0.09, "range_eV": [-0.81, 0.77]}, {"layer": "amorphous Al₂O₃", "bonded_to": "six O", "atoms": 5, "mean_eV": 0.1, "range_eV": [-0.21, 0.58]}], "median minutes for one hole on 32 CPUs, with each functional starting from the last one's orbitals": {"PBEsol": 5.6, "r²SCAN": 5.5, "HSE06": 60.2}, "run_times": ["single points of the ground state in VASP, in PBEsol, then r²SCAN, then HSE06 (270 atoms): 5,388 s on 32 vCPUs (AMD EPYC).", "single points with a core hole in VASP, in PBEsol, then r²SCAN, then HSE06, 9 runs (270 atoms): 3,316 to 5,347 s each on 32 vCPUs (AMD EPYC, Intel Xeon)."]}